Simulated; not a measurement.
{"formula": "Rb3WH7", "space_group": "Fmm2", "property": "Bader charges", "method": {"name": "r²SCAN, with Bader's analysis of the density", "program": "our DFT code", "known_error": "In our tests on over 100 crystals, our DFT code's and VASP's mean charges of an element differed by 0.01 e in the median, and by about 0.3 e at most, in perchlorates, where our DFT code's match a calculation with all the electrons."}, "notes": ["Sites are numbered by element in the order of the structure's list, and are given only where an element's atoms differ by 0.05 e or more.", "A Bader charge is not an oxidation state: in a salt it's usually smaller, and in an alloy it also counts how the atoms share the space.", "Our own script averages the atoms' charges, and gives any maximum of the density on a bond between two like atoms of a non-metal or metalloid to those atoms.", "The values leave out spin–orbit coupling.", "The remaining notes are on the crystal's structure and ground state.", "The magnetic orders were compared without spin–orbit coupling, which is strong on W, and can change which is lowest.", "r²SCAN can choose the wrong magnetic order, or give one to a crystal that really has none."], "caution": "The crystal's structure or ground state is in some doubt; see the notes after the results.", "structure": {"cell": {"a": 8.974, "b": 9.329, "c": 8.738}, "sites": [["Rb", "4a", 0, 0, 0], ["Rb", "8b", 0.25, 0.25, 0.2327], ["W", "4a", 0, 0, 0.4771], ["H", "4a", 0, 0, 0.6846], ["H", "8c", 0, 0.1991, 0.4762], ["H", "8d", 0.1131, 0, 0.3107], ["H", "8d", 0.1923, 0, 0.5354]], "relaxed_in": "r²SCAN", "starting_structure": "a calculated one from the Alexandria database"}, "values": {"mean_charges_e": {"Rb": 0.81, "W": 1.45, "H": -0.55}, "charges_of_unlike_sites_e": {"H1": -0.55, "H2": -0.61, "H3": -0.51, "H4": -0.54}, "mean_basin_volumes_Å3": {"Rb": 28.4, "W": 16.8, "H": 11.5}}, "ground_state": {"method": "r²SCAN", "program": "our DFT code", "energy_above_hull_meV_per_atom": 59, "magnetic_order": "antiferromagnetic"}, "notes_on_the_results": {"notes": ["The remaining notes are on the crystal's structure and ground state.", "Without a U, the gap in r²SCAN of a compound with moments on an open d shell can be several times too narrow."]}, "run_times": {"this_property": ["Our DFT code, r²SCAN single point with Bader charges (22 atoms, 108 k-points, spin-polarised): 15 s on 16 vCPUs (AMD EPYC)."]}}